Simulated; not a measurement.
{"formula": "Yb3Pt4", "space_group": "R-3", "property": "a calculation that gave no result", "of": {"calculation": "the analysis of the shells"}, "method": {"name": "the analysis of the shells, for the crystal as relaxed in r²SCAN", "program": "dft"}, "notes": ["The remaining notes are on the crystal's structure and ground state.", "r²SCAN binds trivalent Yb too weakly, by about 0.6 eV for each Yb atom beyond its usual error, and divalent YbCl₂ by 0.4, in our tests against measurement. It also puts Yb's filled 4f levels too high, which narrows the gap of a compound of divalent Yb or closes it.", "r²SCAN can give a metal moments that are too large, or that the real one lacks, and can choose the wrong order."], "caution": "The crystal's structure or ground state is in some doubt; see the notes after the results.", "structure": {"cell": {"a": 13.082, "c": 5.644}, "sites": [["Yb", "18f", 0.0443, 0.2107, 0.2362], ["Pt", "3a", 0, 0, 0], ["Pt", "3b", 0, 0, 0.5], ["Pt", "18f", 0.0543, 0.274, 0.719]], "relaxed_in": "r²SCAN", "starting_structure": "a measured one from the Crystallography Open Database"}, "ground_state": {"method": "r²SCAN", "program": "dft", "energy_above_hull_meV_per_atom": 65, "magnetic_order": "antiferromagnetic", "kind_of_order_is_decided_in_this_method": false}, "notes_on_the_results": {"notes": ["The DFT code has no result, since this run didn't finish.", "The remaining notes are on the crystal's structure and ground state.", "The magnetic order is undecided, since the lowest states are too close to rank with confidence."]}, "run_times": {"this_calculation": ["r²SCAN single point with density of states, with its SCF unconverged (28 atoms, 105 k-points, 540-point k-mesh for the density of states, spin-polarised): 12 min on 16 vCPUs (AMD EPYC).", "r²SCAN single point with density of states, with its SCF unconverged, 2 runs (28 atoms, 280 k-points, 540-point k-mesh for the density of states, spin-polarised): 57 to 85 min each on 32 vCPUs (Intel Xeon).", "r²SCAN single point with density of states (28 atoms, 105 k-points, 540-point k-mesh for the density of states, spin-polarised): 2.1 h on 32 vCPUs (Intel Xeon).", "r²SCAN single point with density of states, out of memory (28 atoms, 280 k-points, 540-point k-mesh for the density of states, spin-polarised): 6 s on 32 vCPUs (Intel Xeon).", "Together these used 147 vCPU-hours."]}}